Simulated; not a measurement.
{"formula": "CdZn3O4", "space_group": "Pmn2_1", "property": "point defect", "of": {"defect": "O vacancy", "site": ["O", "2a", 0, 0.8025, 0.129]}, "method": {"name": "HSE06 supercell at one k-point, with the atoms held where r²SCAN left them after a search in PBEsol, and corrected for its size", "program": "VASP 6.6.1, with our DFT code for the band gap and the permittivities, and pydefect 0.10.1 for the correction", "known_error": "Seven anion vacancies' levels were 0.5 eV from measured ones on average."}, "notes": ["Charges from +2 to 0 were calculated, in a supercell of 64 atoms whose images lie 10.3 Å apart. There, at one mean-value k-point, away from Γ, VASP relaxed nine defect structures with PBEsol, and then, with r²SCAN, the best at each charge that the defect held. A relaxation stops, often at its first step in the second functional, once it is predicted to gain under 4 meV more in the first or 8 meV in the second, and that gain is counted. One that runs out of steps may have up to 50 meV left. The size correction (after Kumagai and Oba) uses a static permittivity of 9.7 to 10.6 by axis. Of three sites it is on the one that is lowest at a charge of +2, by 0.01 and 0.07 eV in PBEsol. Its other charges were started only there, and on another site its levels may differ.", "The remaining notes are on the crystal's structure and ground state.", "The gap of an oxide of Zn, Cd, In or tetravalent Sn in r²SCAN is often half the real one."], "caution": "Some of these results are doubtful; see the notes after them.", "structure": {"cell": {"a": 6.657, "b": 5.757, "c": 5.338}, "sites": [["Cd", "2a", 0, 0.1637, 0], ["Zn", "2a", 0, 0.8226, 0.4986], ["Zn", "4b", 0.2486, 0.3361, 0.5005], ["O", "2a", 0, 0.1585, 0.583], ["O", "2a", 0, 0.8025, 0.129], ["O", "4b", 0.2325, 0.6545, 0.6319]], "relaxed_in": "r²SCAN", "starting_structure": "a calculated one from the Alexandria database"}, "values": {"host_band_gap_eV": 1.99, "stable_charges": [2, 0], "further_charges_may_be_stable": true, "transition_levels": [{"charges": "+2/0", "above_valence_band_eV": 1.4, "below_conduction_band_eV": 0.58}]}, "ground_state": {"method": "r²SCAN", "program": "our DFT code", "energy_above_hull_meV_per_atom": 25, "magnetic_order": "none"}, "notes_on_the_results": {"notes": ["VASP then ran HSE06 on three of the defect's structures and on the perfect cell, with the atoms held. Those are the states that were stable in r²SCAN or might become so, and the hybrid hasn't tested any other charge. The valence-band top is the perfect cell's highest level, moved by r²SCAN's step from its k-point to the true top, and the gap of 2.0 eV is HSE06's by our DFT code.", "As the Fermi level rises through the gap, the defect's charge goes from +2 to 0. (+2/0) lies 1.40 eV above the valence-band top and 0.58 eV below the conduction-band bottom. It takes more than one electron at once (negative U), and there the charge +1 lies 0.16 eV higher. No negative state was found to be stable in the gap.", "Counting from the valence-band top, the study from r²SCAN's energies, in the same gap, has (+2/0) at 1.39 eV.", "At a charge of +2, its 3 nearest Zn (at first 1.98 Å away) move about 0.45 Å outwards, and its nearest Cd (at first 2.19 Å away) moves about 0.3 Å outwards. At a charge of 0, its 3 nearest Zn (at first 1.98 Å away) move about 0.1 Å inwards, and its nearest Cd (at first 2.19 Å away) moves about 0.45 Å inwards.", "No run was made at a negative charge, since the search stops where PBEsol shows no level of the defect's own for more electrons, so such a state isn't ruled out.", "The remaining notes are on the crystal's structure and ground state.", "Learned potentials relaxed some other structures of this formula and put them higher, and DFT didn't calculate them, so one may still be lower."]}, "run_times": {"this_property": ["Our DFT code, r²SCAN single point (16 atoms, 48 k-points): 13 s on 4 vCPUs (Intel Xeon).", "Our DFT code, HSE06 single point (16 atoms, 90 k-points): 2.0 min on 16 vCPUs (Intel Xeon).", "Our DFT code, r²SCAN single point with band energies (16 atoms, 108 k-points, bands at 4 k-points): 26 s on 4 vCPUs (Intel Xeon).", "Our DFT code, r²SCAN DFPT Γ-point phonons, permittivity and Born charges with their ground state (16 atoms, 200 k-points, 990-point k-mesh for the density and further k-points of its own for the field's response): 4.9 min on 16 vCPUs (AMD EPYC).", "pydefect, finite-size charge corrections, 10 runs: 2 to 3 s each on 4 vCPUs, summing to 22 s.", "Its runs, timed or not, include those on the perfect crystal, and the semilocal search for the defect's structures."]}}